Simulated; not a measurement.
{"formula": "ScPd6Sb", "space_group": "P4/mmm", "property": "phonon-limited electrical resistivity", "method": {"name": "Harmonic phonons and their coupling to the electrons by linear response in r²SCAN, without spin–orbit coupling, and then the Boltzmann equation, whose result our own script scales to the converged plasma energy", "program": "dft", "known_error": "In our tests it gave 0.35 to 1.6 times the measured resistivities of 37 compounds, and typically 0.85 times."}, "notes": ["The mesh of phonons stands for a supercell 11 Å wide. The electrons' smearing of 0.4 eV, with which the phonons were calculated, can hide a weak charge-density wave. For the sums over the Fermi surface, the phonons and their coupling were interpolated onto a much denser mesh.", "The resistivity that is given without an axis is the inverse of the conductivity's mean over directions, the mean free path is a mean too, and the plasma energy a root mean square.", "In our tests on 20 superconductors, λ in r²SCAN was typically 1.5 times the value inferred from experiment."], "caution": "Some of these results are doubtful; see the notes after them.", "structure": {"cell": {"a": 5.628, "c": 4.018}, "sites": [["Sc", "1a", 0, 0, 0], ["Pd", "2f", 0, 0.5, 0], ["Pd", "4k", 0.2467, 0.2467, 0.5], ["Sb", "1c", 0.5, 0.5, 0]], "relaxed_in": "r²SCAN", "starting_structure": "a calculated one from the Alexandria database"}, "values": {"resistivity_300K_microohm_cm": 35, "resistivity_by_axis_300K_microohm_cm": {"a": 33, "c": 42}, "resistivity_rise_300K_percent_per_K": 0.35, "resistivity_77K_microohm_cm": 7.3, "resistivity_of_8nm_wire_along_best_of_three_axes_300K_microohm_cm": 57, "current_weighted_mean_free_path_300K_nm": 7.8, "drude_lifetime_300K_fs": 13, "electronic_thermal_conductivity_by_wiedemann_franz_300K_W_per_m_K": 21, "plasma_energy_eV": 3.3, "plasma_energy_by_axis_eV": {"a": 3.4, "c": 2.9}, "root_mean_square_fermi_speed_1e6_m_per_s": 0.45, "states_of_both_spins_at_fermi_level_per_eV_per_atom": 0.31, "electron_phonon_coupling_lambda": 0.35, "transport_electron_phonon_coupling": 0.34, "phonon_energy_below_which_half_of_the_transport_coupling_lies_meV": 10, "phonon_energy_below_which_half_of_the_resistivity_at_77K_lies_meV": 9.3}, "ground_state": {"method": "r²SCAN", "program": "dft", "energy_above_hull_meV_per_atom": 23, "magnetic_order": "none"}, "notes_on_the_results": {"notes": ["In μΩ cm, the resistivity is 1207 times the transport coupling, λ_tr, over the square of the plasma energy in eV, times 0.98 for how fully 300 K excites the phonons, and times 0.95 for the rest: the current favours the states that scatter least, and the bands change within kT of the Fermi level. The rise with temperature and the value at 77 K are by Ziman's formula, which at 77 K lay 10 to 80% above the full Boltzmann equation in our tests.", "The wire is a square one along a, the best of three directions at right angles, whose walls scatter every electron diffusely. Wires in other directions may differ: in our two tests on cubic metals, they gave up to 7% more in NiAl, and about twice as much in ReO₃.", "The mean free path isn't scaled to the converged plasma energy, and its convergence with the mesh for the Fermi surface wasn't checked. With an eighth of the points on the mesh for the Fermi surface, the resistivity comes out 1% lower, and the wire's differs by 1%. The full mesh's density of states is within 3% of the converged one. The phonons' own mesh wasn't refined. At q = (0.5, 0, 0) and q = (0.5, 0, 0.5) in the reciprocal axes of the cell that is given, where a distortion would double the primitive cell, the phonons are merely interpolated, so an instability there could be missed."]}, "run_times": {"this_property": ["r²SCAN single point, 2 runs (8 atoms): 11 s (72 k-points) and 11 s (686 k-points) on 4 vCPUs (Intel Xeon).", "r²SCAN relaxation (8 atoms, 300 k-points, 2 steps): 14 s on 4 vCPUs (Intel Xeon).", "r²SCAN DFPT electron–phonon coupling with its ground state, Boltzmann resistivity and Eliashberg equations (8 atoms, 216 k-points, 8-point q-mesh, 4,096-point fine k- and q-mesh): 21 min on 60 vCPUs (Intel Xeon).", "Together these used 21 vCPU-hours."]}}